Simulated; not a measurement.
{"title": "InCH₃(g) → InCH₃*, on H-covered AlN(000-1)", "sort": "adsorption of a growth species", "process": "epitaxy on AlN from the vapour, or its doping, pretreatment or contamination", "equation": "InCH₃(g) → InCH₃*", "surface": "H-covered AlN(000-1): the face that ends in N. Three top atoms in four bear H. In the equation, * marks a group on the surface.", "molecules": ["monomethylindium"], "series": [{"series": "adsorption of a growth species, as the reaction changes (crystal: AlN; face: (000-1); cover: H; with one top atom in four uncovered)", "what_changes": "the reaction", "here": "InCH₃(g) → InCH₃*"}, {"series": "adsorption of a growth species, as the crystal changes (reaction: InCH₃(g) → InCH₃*; face: (000-1); cover: H; with one top atom in four uncovered)", "what_changes": "the crystal", "here": "AlN"}, {"series": "adsorption of a growth species, as the face changes (reaction: InCH₃(g) → InCH₃*; crystal: AlN; cover: H)", "what_changes": "the face", "here": "(000-1), with one top atom in four uncovered"}], "method": {"slab": "The slab has 8 atomic layers, and was built at the bulk's r²SCAN+rVV10 lattice constants. Its lowest two layers are held, as is the underside's ending of H on three dangling bonds in four and NH₃ on the fourth. The top's reconstruction and cover were chosen, and weren't tested against others. For this record DFT relaxed all but the 45 held atoms of the slab's 126 (Al₄₈N₅₁H₂₇), in a periodic cell of 10.75 by 10.75 Å at 120° (1.00 nm²) that is 30 Å high. Any DFT that went into making the slab beforehand, as for its lattice constants, was done in our DFT code, another plane-wave PAW code.", "dft": "Plane-wave PAW DFT in VASP 6.6.1, with a cutoff of 500 eV, a 2×2 mesh of k-points shifted from Γ by 0.5 and 0.5 of a step, Gaussian smearing of 0.02 eV and a dipole correction. Each gas is one molecule in a box, at the same cutoff. The PAW datasets are VASP's Al, C_GW_new, H_GW, In_d and N_GW_new, whose projectors are applied in real space on slabs. Structures were converged on r²SCAN+rVV10's own forces, to 0.03 eV/Å unless a doubt says otherwise, by our optimiser, in which a learned potential only chooses the next point. Each energy is then a single point from a fresh start, with its total moment held at a whole number. Where a closed shell on a slab had orbitals that polarise easily, or a narrow gap, a start with opposed moments was tried too, and a triplet if that won, if the gap was narrow or, in r²SCAN+rVV10, if one atom had filled and empty levels close together. A molecule with a small gap was tried at other total moments. Other methods began from r²SCAN+rVV10's moments, and on a slab kept an open shell's total. The lowest state is given, and that search can miss a lower one. The values in HSE06-D3(BJ), rev-vdW-DF2 and RPBE are such single points on r²SCAN+rVV10's structures, and not those methods' own minima or saddles. RPBE has no dispersion term, so can put a state that dispersion binds, as it does a large adsorbed molecule, far too high. Short launches in RPBE start each run, seed its spins, and print the charges of r²SCAN+rVV10's orbitals, which they then hold still. Their energies and forces, of which VASP can warn, aren't used.", "search": "Where a state's sites or forms were searched, that was done with the potential PET-MAD (PET-MAD-S 1.6, learned from r²SCAN without spin), with D3(BJ) added. DFT relaxed the lowest few, and its lowest is given, passing over any that were seen to have split or swapped atoms. A lower form may exist."}, "known_errors": ["This sort of step hasn't been checked against measurements. Where 17 of our saddles' energies from the gas were set against experiments, mostly for small molecules on silicon and metals, r²SCAN+rVV10 was off by 0.38 eV on average (70% of their mean size), and too low in 16. On the same structures the error was 0.30 eV (55%) in rev-vdW-DF2, 0.28 eV (51%) in RPBE. These checks, and any counts of repeated searches, are from calculations in our DFT code, another code. On our DFT code's structures for 81 cases, VASP's barriers and energies differed from that code's by a mean 0.016 eV in r²SCAN+rVV10 (1.4% of their mean size), by 0.009 eV or less in HSE06-D3(BJ) and RPBE (under 1%), and by 0.031 eV in rev-vdW-DF2 (3%). In the 38 quickest of 64 cases that were repeated whole, r²SCAN+rVV10's values differed by a median 0.013 eV (1%). But three of those searches ended with another path or site, and had values up to fourfold, or 1.5 eV, apart.", "In our DFT code, a finer k-mesh moved barriers and reaction energies by under 0.01 eV on average (under 1%), and by 0.17 eV at most.", "Energies are electronic ones, extrapolated to no smearing, with no zero-point, thermal or entropy terms and no spin–orbit coupling. They hold for this slab and coverage, and the slab's size wasn't varied for this case."], "values": [{"quantity": "adsorption energy", "definition": "The energy with the molecule in the lowest place that was found, less that of the surface and the molecule apart, so it's negative where it binds. No path from the gas was calculated. Forms in which it takes a covering atom from the surface, which can lie lower, were passed over.", "eV": {"r²SCAN+rVV10": -1.23, "HSE06-D3(BJ)": -1.34, "rev-vdW-DF2": -1.08, "RPBE": -0.36}, "agreement": "The slab's 3 methods with dispersion agree on the sign, and span 0.26 eV, or 21% of r²SCAN+rVV10's value. RPBE, without dispersion, has the same sign as r²SCAN+rVV10."}], "notes": ["HSE06-D3(BJ)'s exact exchange is on VASP's coarser grid (PRECFOCK = Fast). "], "states": {"about": "All of these are r²SCAN+rVV10's, unless a key names another method. An atom's number is its place in the cell, and a bonded neighbour is any atom within about 1.3 times the sum of the covalent radii, which at a saddle can be a mere contact. A slab's gap and edges are those of the whole thin slab at its k-points, surface states and underside included, so they aren't the material's own. Those points omit Γ, so they can overstate even the slab's gap, and serve only to compare states. Where a molecule has no bound empty level, its LUMO is a state of its box. The dipole is the whole cell's, and is positive where its positive end is on top. Bader's charges are from VASP's smooth valence density, in basins that critic2 found, and in tests lay up to 0.23 e from those of our DFT code (about 6% of Si's, and 10% of H's). ", "each": [{"state": "the surface", "formula": "Al₄₈N₅₁H₂₇", "forms_relaxed_by_dft": 1, "gap_eV": {"r²SCAN+rVV10": 3.59, "HSE06-D3(BJ)": 4.11}, "band_edges_from_the_vacuum_eV": {"r²SCAN+rVV10": {"highest_filled": -4.28, "lowest_empty": -0.7}, "HSE06-D3(BJ)": {"highest_filled": -4.78, "lowest_empty": -0.67}}, "dipole_e_Å": 1.01}, {"state": "InCH₃ in the gas", "formula": "InCH₃", "bonded_neighbours_Å": {"In1": "C2 2.24", "C2": "H4 1.10, H5 1.10, H3 1.10, In1 2.24"}, "bader_charges_e": {"In1": 0.51, "C2": -0.32}, "homo_lumo_gap_eV": {"r²SCAN+rVV10": 2.74, "HSE06-D3(BJ)": 3.21}}, {"state": "InCH₃ on the surface", "formula": "Al₄₈InCH₃₀N₅₁", "forms_relaxed_by_dft": 3, "bonded_neighbours_Å": {"In127": "C128 2.27, N10 2.41", "C128": "H131 1.10, H129 1.10, H130 1.10, In127 2.27"}, "bader_charges_e": {"In127": 0.46, "C128": -0.36}, "gap_eV": {"r²SCAN+rVV10": 2.11, "HSE06-D3(BJ)": 2.6}, "band_edges_from_the_vacuum_eV": {"r²SCAN+rVV10": {"highest_filled": -4.37, "lowest_empty": -2.26}, "HSE06-D3(BJ)": {"highest_filled": -4.61, "lowest_empty": -2.01}}, "dipole_e_Å": 0.4, "positions_Å": "N10 1.79 6.21 16.36; In127 1.56 6.50 18.73; C128 3.21 5.06 19.35; H129 3.18 4.07 18.87; H130 4.20 5.49 19.18; H131 3.13 4.89 20.43"}]}, "run_times": ["relaxations with the learned potential PET-MAD and D3(BJ) (131 atoms): 133 s on 8 vCPUs (AMD EPYC).", "r²SCAN+rVV10 relaxation in VASP, with the learned potential PET-MAD choosing the steps, 4 runs (126 to 131 atoms): 491 to 786 s each on 32 vCPUs (AMD EPYC, Intel Xeon).", "r²SCAN+rVV10 single point in VASP, after a rough start in RPBE, 4 runs (126 to 131 atoms): 320 to 1,218 s each on 32 vCPUs (AMD EPYC).", "rev-vdW-DF2 single point in VASP, after a rough start in RPBE, 2 runs (126 to 131 atoms): 316 to 483 s each on 16 vCPUs (AMD EPYC, Intel Xeon).", "RPBE single point in VASP, after a rough start in RPBE, 2 runs (126 to 131 atoms): 259 to 418 s each on 16 vCPUs (AMD EPYC, Intel Xeon).", "HSE06-D3(BJ) single point in VASP, after a rough start in RPBE, 2 runs (126 to 131 atoms): 1,592 to 2,089 s each on 32 vCPUs (AMD EPYC, Intel Xeon).", "r²SCAN+rVV10 relaxation of a molecule in VASP, with the learned potential PET-MAD choosing the steps (5 atoms): 297 s on 8 vCPUs (Intel Xeon).", "r²SCAN+rVV10 single point of a molecule in VASP, after a rough start in RPBE (5 atoms): 162 s on 8 vCPUs (AMD EPYC).", "rev-vdW-DF2 single point of a molecule in VASP, after a rough start in RPBE (5 atoms): 130 s on 8 vCPUs (AMD EPYC).", "RPBE single point of a molecule in VASP, after a rough start in RPBE (5 atoms): 64 s on 8 vCPUs (AMD EPYC).", "HSE06-D3(BJ) single point of a molecule in VASP, after a rough start in RPBE (5 atoms): 86 s on 8 vCPUs (AMD EPYC)."]}